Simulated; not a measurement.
{"formula": "Rb3MgGe2Br9", "space_group": "P-3m1", "property": "relaxed structure and formation energy", "method": {"name": "r²SCAN+rVV10", "program": "dft"}, "notes": ["A learned potential took the relaxation's first steps, and DFT finished it. No distortion of lower symmetry was looked for, except any that an order of spins or orbitals brings, so the crystal may be unstable against one.", "The hull is built from a list of measured and predicted phases of these elements, in the same method. Most of those were relaxed by a learned potential and then loosely by DFT, which in a few left the potential's cell as it was.", "A label such as Rb1 counts that element's sites, in the structure's order.", "The formation energy is relative to bcc Rb, hcp Mg, diamond Ge and solid Br₂.", "Our list of phases has no other structure of this formula, so none was compared.", "The gap of a halide in r²SCAN+rVV10 is typically 25 to 35% too narrow, by our tests."], "values": {"formation_energy_eV_per_atom": -1.372, "energy_above_hull_meV_per_atom": 37, "cohesive_energy_eV_per_atom": 3.09, "band_gap_eV": 2.13, "gap_is_direct": false, "least_direct_gap_eV": 2.19, "density_g_per_cm3": 3.99, "volume_Å3_per_atom": 31.76, "magnetic_order": "none", "dimensions_of_bonding": 3, "is_polar": false, "nearest_neighbours_Å": {"Mg–Br": 2.65, "Ge–Br": 2.71, "Rb–Br": 3.78}, "neighbours": {"Rb1": "12 Br at 3.83 Å [RbBr₁₂ cuboctahedron]", "Rb2": "12 Br (3 at 3.78, 6 at 3.83 and 3 at 3.88 Å) [RbBr₁₂ cuboctahedron]", "Mg": "6 Br at 2.65 Å [MgBr₆ octahedron]", "Ge": "6 Br (3 at 2.71 and 3 at 2.76 Å) [GeBr₆ octahedron]", "Br1": "2 Ge at 2.71 Å (180° apart) and 4 Rb (2 at 3.83 and 2 at 3.88 Å)", "Br2": "1 Mg at 2.65 Å, 1 Ge at 2.76 Å and 4 Rb (1 at 3.78 and 3 at 3.83 Å)"}, "lowest_mixture_of_other_formulas": [{"formula": "RbGeBr3", "space_group": "P2_12_12_1", "share_of_atoms": 0.667, "formation_energy_eV_per_atom": -1.19, "structure_is_by_analogy": true}, {"formula": "RbMgBr3", "space_group": "P6_3/mmc", "share_of_atoms": 0.333, "formation_energy_eV_per_atom": -1.848, "structure_is_by_analogy": true}], "energy_above_that_mixture_meV_per_atom": 37}, "structure": {"cell": {"a": 7.659, "c": 9.378}, "sites": [["Rb", "1a", 0, 0, 0], ["Rb", "2d", "1/3", "2/3", 0.3398], ["Mg", "1b", 0, 0, 0.5], ["Ge", "2d", "1/3", "2/3", 0.8323], ["Br", "3e", 0.5, 0, 0], ["Br", "6i", 0.1629, 0.8371, 0.663]], "relaxed_in": "r²SCAN+rVV10", "before_relaxation": {"source": "a calculated one from the Alexandria database", "space_group": "P-3m1", "cell": {"a": 7.801, "c": 9.56}, "sites": [["Rb", "1a", 0, 0, 0], ["Rb", "2d", "1/3", "2/3", 0.342], ["Mg", "1b", 0, 0, 0.5], ["Ge", "2d", "1/3", "2/3", 0.8324], ["Br", "3e", 0.5, 0, 0], ["Br", "6i", 0.163, 0.837, 0.6627]]}}, "notes_on_the_results": {"notes": ["Through its 6 Br, Mg shares corners with 6 Ge. Through its 6 Br, Ge shares corners with 3 Mg and 3 Ge (Ge–Br–Ge 180°). That count leaves out Rb.", "The RbGeBr₃ in the mixture lies 4 meV per atom below a measured form, which is in space group Pna2_1 (COD 1541040).", "No moments survive from a start with parallel spins.", "The band gap is indirect, from a point near k = (0.2, 0, 0) to Γ. At their nearest, the two edges' k-points lie 0.19 Å⁻¹ apart. The least direct gap lies at Γ. Here k is in the reciprocal axes of the conventional cell."], "on_the_method": {"known_error": "On compounds with a large volume per atom in our tests, it missed measured formation enthalpies by 0.06 eV per atom and volumes by 1.7% on average. Its competing phases and elements may have used any of our builds. Put on one zero, their energies agreed within 0.13 meV per atom in nine of ten, but about one magnetic run in fifty ended in another state."}}, "run_times": {"relaxation_and_ground_state": ["The learned potential PET-MAD, first guess at the structure, which DFT may not use (15 atoms): 17 s on 4 vCPUs (AMD EPYC).", "r²SCAN+rVV10 single point, 2 runs (15 atoms): 18 s (18 k-points, spin-polarised) and 19 s (100 k-points) on 4 vCPUs (Intel Xeon).", "r²SCAN+rVV10 relaxation (15 atoms, 18 k-points, 5 steps): 22 s on 4 vCPUs (Intel Xeon).", "r²SCAN+rVV10 single point with band energies, 2 runs (15 atoms, 18 k-points): 9 s (bands at 24 k-points) and 11 s (bands at 25 k-points) on 16 vCPUs (Intel Xeon).", "Together these used 10 vCPU-minutes."]}}